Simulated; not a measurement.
{"formula": "Cr5Te6Se2", "space_group": "C2/m", "property": "magnetic moments under pressure", "method": {"name": "r²SCAN, from cells of slightly less and more volume with the shape and atoms relaxed, at 0 K", "program": "dft", "known_error": "In our tests of r²SCAN on three strongly magnetic metals, the net moment's fall with pressure was within 12% of the measured one in two of them, but three times too small in YFe₂, and in 29 crystals whose d ln m/d ln V was 1 or more, another meta-GGA found no magnetic order in half, and typically differed by a factor of two in the rest."}, "notes": ["r²SCAN can give V, Cr or Mn moments that are too large, or that the real metal lacks, and may then make it far too soft. In one test, on ten metals in which a third or more of the atoms were of those elements and had at least 1 μB, three bulk moduli were 24 to 43% below the measured ones, and the rest within 18%.", "The values leave out spin–orbit coupling.", "The remaining notes are on the crystal's structure and ground state.", "Without a U, r²SCAN can turn an insulating sulfide or selenide with moments into a metal, as r²SCAN did GaV₄S₈ in our tests, though most such metals had no gap in HSE06 either.", "r²SCAN can give a metal moments that are too large, or that the real one lacks, and can choose the wrong order.", "r²SCAN's large moments on Cr made several metals' volumes over 5% too large in our tests."], "structure": {"cell": {"a": 12.368, "b": 7.804, "c": 8.989, "beta": 131.72}, "sites": [["Cr", "2a", 0, 0, 0], ["Cr", "4h", 0, 0.2785, 0.5], ["Cr", "4i", 0.2717, 0, 0.0211], ["Te", "4i", 0.0225, 0, 0.3238], ["Te", "8j", 0.2097, 0.2484, 0.1729], ["Se", "4i", 0.4696, 0, 0.6678]], "relaxed_in": "r²SCAN", "starting_structure": "a calculated one from the Open Quantum Materials Database"}, "values": {"log_moment_slope_with_log_volume": 0.48, "hydrostatic_bulk_modulus_GPa": 41.8}, "ground_state": {"method": "r²SCAN", "program": "dft", "energy_above_hull_meV_per_atom": 10, "magnetic_order": "ferromagnetic"}, "notes_on_the_results": {"notes": ["With 2% less and more volume (steps of 0.02 in ln V), and the shape and atoms relaxed, in the same magnetic order, the pressure changes by +0.88 and −0.79 GPa, which is a bulk modulus of 41.8 GPa. Each 1% of volume changes a by 0.54%, b by 0.24% and c by 0.36%, and the angles too.", "The integral of the spin density's size, which is 1.49 μB per atom, changes by −0.96% when squeezed and by +0.97% when stretched, so d ln m/d ln V is 0.48. The net moment changes by −0.001 and −0.002 μB per formula unit."]}, "run_times": {"this_property": ["r²SCAN relaxation in a fixed cell, 9 runs (13 atoms, 294 k-points, spin-polarised): from 40 s (3 steps) to 3.1 min (4 steps) on 16 vCPUs, summing to 16 min."]}}